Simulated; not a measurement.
{"formula": "AgRhMo2O8", "space_group": "P-3m1", "property": "elastic stiffness", "method": {"name": "r²SCAN, from the stresses under small strains with the atoms relaxed, at 0 K", "program": "dft", "known_error": "In our tests of r²SCAN on semiconductors and insulators without moments, the bulk modulus was typically 6% from the measured one (167 crystals), and the shear modulus 4%, mostly too high (57)."}, "notes": ["The remaining notes are on the crystal's structure and ground state.", "r²SCAN puts Cu's and Ag's filled d levels too high, so such a compound's gap is typically 0.8 to 1.5 eV too narrow, and can close."], "caution": "Some of these results are doubtful; see the notes after them.", "structure": {"cell": {"a": 5.683, "c": 6.39}, "sites": [["Ag", "1a", 0, 0, 0], ["Rh", "1b", 0, 0, 0.5], ["Mo", "2d", "1/3", "2/3", 0.2257], ["O", "2d", "1/3", "2/3", 0.9572], ["O", "6i", 0.1607, 0.8393, 0.3119]], "relaxed_in": "r²SCAN", "starting_structure": "a calculated one from the Alexandria database"}, "values": {"bulk_modulus_GPa": null, "shear_modulus_GPa": null, "young_modulus_GPa": null, "poisson_ratio": null, "elastically_stable": null, "elastic_constants_GPa": null, "density_g_per_cm3": 4.93}, "ground_state": {"method": "r²SCAN", "program": "dft", "energy_above_hull_meV_per_atom": 49, "magnetic_order": "none"}, "notes_on_the_results": {"notes": ["A strain of about 1% moves atoms by up to 0.63 Å, and that cell ends about 8 meV per atom below the relaxed crystal. So the crystal is unstable, or only a small barrier keeps it from a lower structure, and there are no reliable elastic constants. Atoms of the site O2, counting that element's sites in the structure's order, move furthest, one of them roughly along [01−2], under the strain ε₁ = +0.2%, ε₂ = +0.8%, ε₆ = +0.9% (x along a and y in the plane of a and b).", "A linear fit to the stresses all the same gives, in GPa, C₁₁ = 115, C₁₂ = 197, C₁₃ = 14.3, C₃₃ = 42.4, C₄₄ = 27.6, C₁₄ = −35.5 (atoms relaxed under strains of about 1%, x along a and y in the plane of a and b). By those the crystal would be mechanically unstable, but such a fit can't show that it is. These numbers may be far off, and don't count as results.", "That fit includes the lower structure's stress, so its numbers aren't this crystal's."]}, "run_times": {"this_property": ["r²SCAN relaxation in a fixed cell for the elastic constants, 4 runs (12 atoms, 5×5×5 k-mesh): from 20 s (9 steps) to 24 s (11 steps) on 16 vCPUs (AMD EPYC), summing to 88 s."]}}